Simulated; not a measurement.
{"formula": "SrAs2O4", "space_group": "C2", "property": "relaxed structure and formation energy", "method": {"name": "r²SCAN+rVV10", "program": "dft", "known_error": "On layered crystals in our tests, it missed measured formation enthalpies by 0.08 eV per atom and volumes by 1.9% on average. Its competing phases and elements may have used one too. Put on one zero, their energies agreed within 0.13 meV per atom in nine of ten, but about one magnetic run in fifty ended in another state."}, "notes": ["A learned potential took the relaxation's first steps, and DFT finished it. No distortion of lower symmetry was looked for, except any that an order of spins or orbitals brings, so the crystal may be unstable against one.", "The hull is built from a list of measured and predicted phases of these elements, in the same method. Most of those were relaxed by a learned potential and then loosely by DFT, which in a few left the potential's cell as it was.", "A label such as As1 counts that element's sites, in the structure's order.", "The gap in r²SCAN+rVV10 is typically 20 to 30% too narrow, by our tests."], "caution": "Some of these results are doubtful; see the notes after them.", "values": {"formation_energy_eV_per_atom": -1.998, "energy_above_hull_meV_per_atom": 13, "cohesive_energy_eV_per_atom": 4.78, "band_gap_eV": 4.15, "gap_is_direct": false, "least_direct_gap_eV": 4.17, "density_g_per_cm3": 4.08, "volume_Å3_per_atom": 17.55, "magnetic_order": "none", "dimensions_of_bonding": 2, "is_polar": true, "nearest_neighbours_Å": {"As–O": 1.72, "Sr–O": 2.44}, "neighbours": {"Sr": "8 O at 2.44 to 3.02 Å [1 more O at 3.50 Å]", "As1 and As2": "3 O at 1.72 to 1.85 Å [AsO₃ trigonal pyramid]", "O1": "2 As at 1.83 and 1.84 Å (119° apart) and 1 Sr at 2.63 Å", "O2": "2 As at 1.82 and 1.85 Å (119° apart) and 1 Sr at 3.02 Å", "O3 and O4": "1 As at 1.72 Å and 3 Sr at 2.44 to 2.77 Å"}, "shortest_distances_of_other_pairs_Å": {"Sr–As": 3.37, "Sr–Sr": 3.85}, "lowest_mixture_of_other_formulas": [{"formula": "Sr3(AsO4)2", "space_group": "R-3m", "share_of_atoms": 0.619, "formation_energy_eV_per_atom": -2.583, "structure_is_from": "the Materials Project"}, {"formula": "As2O3", "space_group": "P2_1/c", "share_of_atoms": 0.318, "formation_energy_eV_per_atom": -1.299, "structure_is_from": "the Materials Project"}, {"formula": "As", "share_of_atoms": 0.064}], "energy_above_that_mixture_meV_per_atom": 13}, "structure": {"cell": {"a": 17.57, "b": 4.435, "c": 6.315, "beta": 93.12}, "sites": [["Sr", "4c", 0.2462, 0, 0.2501], ["As", "4c", 0.0954, 0.4641, 0.4253], ["As", "4c", 0.0915, 0.9651, 0.7835], ["O", "4c", 0.1049, 0.5706, 0.7074], ["O", "4c", 0.1067, 0.0702, 0.5047], ["O", "4c", 0.1821, 0.0103, 0.8969], ["O", "4c", 0.1896, 0.5083, 0.3677]], "relaxed_in": "r²SCAN+rVV10", "before_relaxation": {"source": "a guess, made by putting other elements into another crystal's structure, and relaxing or resizing it with learned potentials", "space_group": "C2", "cell": {"a": 18.666, "b": 4.478, "c": 6.432, "beta": 96.04}, "sites": [["Sr", "4c", 0.2435, 0, 0.2516], ["As", "4c", 0.1029, 0.4624, 0.4164], ["As", "4c", 0.1029, 0.9641, 0.7647], ["O", "4c", 0.114, 0.5724, 0.6935], ["O", "4c", 0.1148, 0.0721, 0.4931], ["O", "4c", 0.1887, 0.0108, 0.8861], ["O", "4c", 0.1913, 0.5095, 0.3661]]}}, "notes_on_the_results": {"notes": ["In a separate calculation of its elastic constants at 0 K, a strain lowered the structure's energy, so it came out mechanically unstable. These values are for it undistorted.", "The strongest bonds, judged by their lengths, form layers, and the shortest contact between those is As–As at 3.53 Å.", "The formation energy is relative to fcc Sr (ferromagnetic in r²SCAN+rVV10, unlike the real metal; the moments lower it by about 8 meV per atom), grey As and O₂ molecules.", "Learned potentials relaxed some other structures of this formula and put them higher, and DFT didn't calculate them, so one may still be lower.", "No moments survive from a start with parallel spins.", "The band gap is indirect, from Γ to the zone-boundary point k = (1, 0, −0.5). The least direct gap lies at the zone-boundary point k = (1, 0, −0.5). Here k is in the reciprocal axes of the conventional cell."]}, "run_times": {"relaxation_and_ground_state": ["The learned potential PET-MAD, first guess at the structure, which DFT may not use (14 atoms): 12 s on 4 vCPUs (AMD EPYC).", "r²SCAN+rVV10 single point (14 atoms, 36 k-points, spin-polarised): 24 s on 4 vCPUs (AMD EPYC).", "r²SCAN+rVV10 relaxation, 2 runs (14 atoms): 13 s (162 k-points, 2 steps) and 16 s (36 k-points, 11 steps) on 16 vCPUs (AMD EPYC).", "r²SCAN+rVV10 single point with band energies, 2 runs (14 atoms, 36 k-points): 13 s (bands at 88 k-points) and 15 s (bands at 47 k-points) on 16 vCPUs (AMD EPYC).", "Together these used 18 vCPU-minutes."]}}